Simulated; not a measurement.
{"formula": "C7H14ClN10O6Pr", "space_group": "P-1", "property": "effective masses", "method": {"name": "r²SCAN+rVV10 without spin–orbit coupling or phonons, as the bare bands' conductivity masses, averaged over each edge's carriers at 300 K", "program": "Our DFT code and BoltzTraP2 26.3.1"}, "notes": ["A carrier's mass is the harmonic mean over directions.", "The distance to the next band is the least at one k-point, among the states within 0.1 eV of the edge.", "A density-of-states mass gives the effective density of states at 300 K, and can lie under the conductivity mass where a band isn't parabolic.", "Real 4f levels, which are left out, can lie within the gap, and then take the place of a band edge.", "Values are capped at 50 mₑ. A heavier mass is only rough, and the interpolation's noise can make it far too light.", "Coordinates of k are in the reciprocal axes of the conventional cell.", "The remaining notes are on the crystal's structure and ground state.", "Pr is calculated as trivalent, with its 4f electrons held in the core, so their moment and levels are left out. Its PAW file is pslibrary's, regenerated with an added f projector that was set by agreement with VASP.", "Pr's filled 4f level can really lie above the anions' bands, and narrow the gap greatly.", "The gap in r²SCAN+rVV10 is usually too narrow, unless a real 4f level lies inside it."], "caution": "Some of these results are doubtful; see the notes after them.", "structure": {"cell": {"a": 8.941, "b": 9.946, "c": 9.567, "alpha": 66.59, "beta": 72.77, "gamma": 86.95}, "sites": [["Pr", "2i", 0.1038, 0.0637, 0.1656], ["C", "2i", 0.0759, 0.7952, 0.5419], ["C", "2i", 0.1224, 0.7707, 0.0226], ["C", "2i", 0.1585, 0.6675, 0.6345], ["C", "2i", 0.2385, 0.6734, 0.0971], ["C", "2i", 0.3005, 0.0302, 0.5853], ["C", "2i", 0.3234, 0.5626, 0.4419], ["C", "2i", 0.3731, 0.5526, 0.909], ["O", "2i", -0.0202, 0.8543, 0.6209], ["O", "2i", 0.0855, 0.7503, 0.9157], ["O", "2i", 0.0684, 0.8688, 0.0722], ["O", "2i", 0.115, 0.8342, 0.3932], ["O", "2i", 0.1692, 0.069, 0.6883], ["O", "2i", 0.2838, 0.1278, 0.8915], ["N", "2i", 0.1136, 0.4318, 0.6276], ["N", "2i", 0.1922, 0.4224, 0.1309], ["N", "2i", 0.1842, 0.3595, 0.5452], ["N", "2i", 0.1998, 0.561, 0.5649], ["N", "2i", 0.241, 0.3452, 0.0484], ["N", "2i", 0.2752, 0.5539, 0.0466], ["N", "2i", 0.3139, 0.435, 0.4289], ["N", "2i", 0.3539, 0.42, 0.9098], ["N", "2i", 0.4376, 0.6711, 0.355], ["N", "2i", 0.468, 0.6663, 0.7909], ["H", "2i", 0.0845, 0.6108, 0.7564], ["H", "2i", 0.1567, 0.1761, 0.6289], ["H", "2i", 0.1856, 0.6272, 0.226], ["H", "2i", 0.2381, 0.1039, 0.8216], ["H", "2i", 0.2663, 0.7121, 0.6374], ["H", "2i", 0.2717, 0.0331, 0.4812], ["H", "2i", 0.3462, 0.7397, 0.0673], ["H", "2i", 0.3284, 0.9204, 0.6539], ["H", "2i", 0.3809, 0.0776, 0.8886], ["H", "2i", 0.4021, 0.107, 0.547], ["H", "2i", 0.407, 0.7755, 0.334], ["H", "2i", 0.447, 0.3607, 0.2913], ["H", "2i", 0.4978, 0.7501, 0.8153], ["H", "2i", 0.4798, 0.3422, 0.7377], ["Cl", "2i", 0.4219, 0.0409, 0.1806]], "relaxed_in": "r²SCAN+rVV10", "starting_structure": "a measured one from the Crystallography Open Database"}, "values": {"electron_mass_mₑ": 16, "electron_masses_by_direction_mₑ": {"at 5° from [10−1]": 7.5, "at 12° from [110]": 32, "at 6° from [1−11]": "over 50"}, "electron_mass_within_layers_mₑ": 20, "electron_density_of_states_mass_mₑ": 11, "effective_density_of_conduction_states_at_300_K_per_cm3": 9e+20, "conduction_bottom_at": "Γ", "distance_to_the_next_conduction_band_eV": 0.01, "hole_mass_mₑ": 22, "hole_masses_by_direction_mₑ": {"at 3° from [1−10]": 9.8, "at 5° from c": 38, "at 16° from [11−1]": "over 50"}, "hole_mass_within_layers_mₑ": 24, "hole_density_of_states_mass_mₑ": 15, "effective_density_of_valence_states_at_300_K_per_cm3": 1.4e+21, "valence_top_at": "zone-boundary point k = (0, 0.5, 0)", "distance_to_the_next_valence_band_eV": 0.0}, "ground_state": {"method": "r²SCAN+rVV10", "program": "our DFT code", "energy_above_hull_meV_per_atom": 208, "magnetic_order_without_4f_moments": "none"}, "notes_on_the_results": {"notes": ["The conduction band comes within 0.02 eV of its bottom at the zone-boundary point k = (0, 0.5, 0) too.", "Electrons, whose edge lies at Γ: 7.46 mₑ at 5° from [10−1], 31.5 at 12° from [110] and 56 at 6° from [1−11], with a harmonic mean of 16.3. Within the layers the mass runs from 13.1 mₑ at 14° from c to 41.1 at 15° from the normal to the ac plane, with a harmonic mean of 19.8. Their band comes within 0.02 eV of that edge at the zone-boundary point k = (0, 0.5, 0), where the gap counts as direct. Their density-of-states mass, with all bands and valleys, is 10.9 mₑ. At the edge's own wavevector, the next band lies 0.14 eV higher. Among the states within 0.1 eV of the edge, that vertical distance falls to about 0.01 eV.", "Holes, whose edge lies at the zone-boundary point k = (0, 0.5, 0): 9.81 mₑ at 3° from [1−10], 37.6 at 5° from c and 140 at 16° from [11−1], with a harmonic mean of 22.1. Within the layers the mass runs from 17.8 mₑ at 9° from the normal to the ac plane to 37.7 at 8° from c, with a harmonic mean of 24.2. Their density-of-states mass, with all bands and valleys, is 14.6 mₑ. At the edge's own wavevector, the next band lies 0.06 eV lower. Among the states within 0.1 eV of the edge, that vertical distance falls to zero.", "HSE06 puts the valence top at zone-boundary point k = (0.5, 0, 0), so the holes' masses may differ from these.", "The remaining notes are on the crystal's structure and ground state.", "The crystal's relaxation moved far from the starting structure.", "Its volume ends 7% smaller and its cell's c ends 6% shorter than in the measured structure from which it began. The calculation leaves out thermal and zero-point expansion."], "on_the_method": {"known_error": "We have no test on bands as narrow as its electrons' and holes', whose masses depend strongly on the functional, and whose real carriers often hop as small polarons."}}, "run_times": {"this_property": ["Our DFT code, r²SCAN+rVV10 single point with band energies, 6 runs (78 atoms, 18 k-points): from 16 s (bands at 14 k-points) to 91 s (bands at 320 k-points) on 16 vCPUs (AMD EPYC), summing to 5.0 min.", "BoltzTraP2, band interpolation and Boltzmann transport (78 atoms, 8 bands, 282 irreducible k-points): 6 s on 4 vCPUs (AMD EPYC).", "Together these used 80 vCPU-minutes."]}}